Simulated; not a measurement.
{"formula": "Rh3Te2", "space_group": "Ibam", "property": "plasma frequency and Fermi velocity", "method": {"name": "r²SCAN", "program": "The DFT code and BoltzTraP2 26.3.1", "known_error": "In our tests on 28 metals, its plasma frequencies missed the measured ones by 13% in the median and were mostly too high, most of all in the magnets Fe and FeSn, at 1.7 and 2.6 times the measured."}, "notes": ["BoltzTraP2 interpolated the bands from 520 irreducible k-points. The sums over the Fermi surface are at 300 K, without spin–orbit coupling. The plasma frequency is Drude's, unscreened. All electrons are taken to have one mean free path λ, which isn't calculated. Correlations that make electrons heavier are left out."], "structure": {"cell": {"a": 6.423, "b": 10.773, "c": 5.295}, "sites": [["Rh", "4a", 0, 0, 0.25], ["Rh", "8j", 0.1319, 0.3927, 0], ["Te", "8j", 0.2414, 0.15, 0]], "relaxed_in": "r²SCAN", "starting_structure": "a calculated one from the Alexandria database"}, "values": {"plasma_frequency_eV": 3.2, "rms_fermi_velocity_1e5_m_per_s": 3.26, "resistivity_times_mean_free_path_1e-16_ohm_m2": 17.0, "lowest_plasma_frequency_eV": 3.03, "highest_plasma_frequency_eV": 3.41, "resistivity_times_mean_free_path_along_best_axis_1e-16_ohm_m2": 14.9, "resistivity_times_mean_free_path_along_worst_axis_1e-16_ohm_m2": 19.7}, "ground_state": {"method": "r²SCAN", "program": "dft", "energy_above_hull_meV_per_atom": 32, "magnetic_order": "none"}, "notes_on_the_results": {"notes": ["The plasma frequency is 3.41 eV along c, 3.16 along a and 3.03 along b, with a root mean square of 3.20. On their own k-mesh, these sums have 0.68 states per eV and atom at the Fermi level.", "The resistivity times λ is 14.9 × 10⁻¹⁶ Ω m² along c, 17.0 along a and 19.7 along b, with a harmonic mean of 17.0.", "The remaining notes are on the crystal's structure and ground state.", "Another structure of this formula, one from Alexandria in space group P2_1/m, lies 22 meV per atom below the crystal."]}, "run_times": {"this_property": ["r²SCAN single point with band energies (10 atoms, 240 k-points, bands at 77 k-points): 14 s on 4 vCPUs (AMD EPYC).", "r²SCAN single point with band energies, 4 runs (10 atoms, 240 k-points): from 15 s (bands at 520 k-points) to 28 s (bands at 320 k-points) on 16 vCPUs, summing to 86 s.", "BoltzTraP2, band interpolation and Boltzmann transport, 3 runs (10 atoms, 6 bands): from 4 s (77 irreducible k-points) to 6 s (520 irreducible k-points) on 4 vCPUs (AMD EPYC), summing to 14 s.", "Together these used 25 vCPU-minutes."]}}